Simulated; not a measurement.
{"title": "Si dissolved in TaC", "series": ["Guests in TaC, between the sites", "Guests in TaC, on the C site", "Guests in TaC, on the Ta site", "Si in conducting carbides, between the sites", "Si in conducting carbides, on a metal's site", "Si in conducting carbides, on a non-metal's site"], "method": "Plane-wave PAW DFT in our DFT code, in a neutral periodic cell of the ideal crystal, of fixed size, at 0 K, with no zero-point energy or spin–orbit coupling. The learned potential PET-OMat-S 1.0 proposed starting structures, and gives none of the values. r²SCAN relaxed them with quicker settings: a 2×2×2 k-mesh, a smearing of 0.2 eV, coarser grids, larger cores for a host's late metals, and plane waves that fade out around 390 eV. r²SCAN's energies are single points at those structures, on a 5×5×5 mesh (interpolated from a coarser one) with that cutoff at 390 eV and a search for lower electronic and magnetic states, and are extrapolated from a smearing of 0.1 eV to none. PBEsol, RPBE and optB86b-vdW gave single points on the coarse mesh, with spin only where r²SCAN has moments and with those structures stretched to each one's own lattice, and take r²SCAN's correction for the mesh. Tantalum has 13 valence electrons.", "definitions": "A solution energy is that of putting one guest atom in the crystal, and is positive where that costs energy. The guest comes from diamond-cubic Si. A removed host atom goes to a reservoir at either of two limits. Each is where the host meets that pure element (body-centred cubic Ta; diamond) or, if that comes first, where the other element's vacancies cost nothing. Each method has its own limits, which are named as in r²SCAN. These are outer bounds, which ignore antisites, the host's other compounds and any that the guest would form. A relaxation volume is by how much the defect would swell a free crystal, from the cell's pressure. The strain energy is roughly what that swelling would take off the solution energy, and hasn't been taken off. A route's highest saddle includes the making of any vacancy, and so is its activation energy in equilibrium, along its easiest direction. Routes and sites that aren't listed aren't compared, and may be lower.", "known_errors": "These solution energies haven't been checked against measurements. Interstitials' barriers in compounds haven't been checked against measurements. In compounds, activation energies were on average 51% off the measured ones, and 9 of 10 were too high. That misses our mark for the values. In tests, a final mesh 1.6 times as dense moved 9 solution energies by 0.03 eV on average (0.9% of their size, and 0.06 eV at most). Cells of twice the size moved 15 solution energies by 0.05 eV on average (1.4% of their size, and 0.19 eV at most). VASP in our DFT code's place moved 9 solution energies by 0.01 eV on average (0.3% of their size, and 0.03 eV at most).", "doubts": ["Some of these results are doubtful; see the notes after them."], "host": {"name": "TaC", "structure": "rock salt", "space_group": "Fm-3m (225)", "r²SCAN lattice constants, Å": [4.462, 4.462, 4.462], "r²SCAN bulk modulus, GPa": 336, "supercell": "128 sites, at least 12.62 Å from their images", "formation energy, eV per atom": {"r²SCAN": -0.74, "PBEsol": -0.68, "RPBE": -0.65, "optB86b-vdW": -0.7}, "r²SCAN mean Bader charges, e": {"Ta": 2.01, "C": -2.01}, "r²SCAN chemical potentials, in eV from the pure elements'": {"Ta-rich (where C vacancies cost nothing)": {"Ta": -0.85, "C": -0.63}, "C-rich": {"Ta": -1.48, "C": 0.0}}}, "sites": {"on the Ta site": {"solution energy, eV": {"against pure Ta": {"r²SCAN": 3.58, "PBEsol": 3.23, "RPBE": 3.3, "optB86b-vdW": 3.38}, "Ta-rich (where C vacancies cost nothing)": {"r²SCAN": 2.73, "PBEsol": 2.29, "RPBE": 2.41, "optB86b-vdW": 2.58}, "C-rich": {"r²SCAN": 2.1, "PBEsol": 1.87, "RPBE": 2.0, "optB86b-vdW": 1.98}}, "agreement": "r²SCAN, PBEsol, RPBE and optB86b-vdW put its value against pure Ta from 3.23 to 3.58 eV, a spread of 10% of r²SCAN's value.", "in r²SCAN": {"guest's nearest atoms' distances, Å": {"C": [2.11, 2.11, 2.11, 2.11, 2.11, 2.11]}, "guest's Bader charge, e": 2.5, "guest's Bader volume, Å³": 5.2, "guest's moment, μB": 0.0, "relaxation volume, Å³": -3.3, "those distances in the perfect crystal, Å": {"C": [2.23, 2.23, 2.23, 2.23, 2.23, 2.23]}, "guest's distance from the site, Å": 0.0, "largest move of a host atom, Å": 0.12, "strain energy of the fixed cell, eV": 0.01, "atoms around the guest (x y z from it, Å)": "C 0.00 0.00 -2.11; C 2.11 0.00 0.00; C 0.00 2.11 0.00; C 0.00 -2.11 0.00; C -2.11 0.00 0.00; C 0.00 0.00 2.11; Ta 0.01 -2.24 -2.24; Ta -2.24 0.01 -2.24; Ta 2.24 -0.01 2.24; Ta -0.01 2.24 2.24; Ta 2.24 2.24 0.00; Ta -2.24 -2.24 0.01; Ta 2.24 0.00 -2.24; Ta 0.00 2.24 -2.24; Ta 0.00 -2.24 2.24; Ta -2.24 0.00 2.24; Ta 2.24 -2.24 0.00; Ta -2.24 2.24 0.00"}}, "on the C site": {"solution energy, eV": {"against pure C": {"r²SCAN": 4.14, "PBEsol": 3.81, "RPBE": 3.83, "optB86b-vdW": 3.91}, "Ta-rich (where C vacancies cost nothing)": {"r²SCAN": 3.51, "PBEsol": 3.38, "RPBE": 3.42, "optB86b-vdW": 3.32}, "C-rich": {"r²SCAN": 4.14, "PBEsol": 3.81, "RPBE": 3.83, "optB86b-vdW": 3.91}}, "agreement": "r²SCAN, PBEsol, RPBE and optB86b-vdW put its value against pure C from 3.81 to 4.14 eV, a spread of 8% of r²SCAN's value.", "in r²SCAN": {"guest's nearest atoms' distances, Å": {"Ta": [2.41, 2.41, 2.41, 2.41, 2.41, 2.41]}, "guest's Bader charge, e": -1.06, "guest's Bader volume, Å³": 15.0, "guest's moment, μB": 0.0, "relaxation volume, Å³": 11.2, "those distances in the perfect crystal, Å": {"Ta": [2.23, 2.23, 2.23, 2.23, 2.23, 2.23]}, "guest's distance from the site, Å": 0.0, "largest move of a host atom, Å": 0.17, "strain energy of the fixed cell, eV": 0.09, "atoms around the guest (x y z from it, Å)": "Ta -0.01 2.41 0.00; Ta 0.01 0.01 -2.41; Ta -2.41 0.01 0.01; Ta 0.01 -2.41 0.01; Ta 2.41 -0.01 0.00; Ta -0.01 -0.01 2.41; C -2.24 0.00 -2.24; C 0.00 -2.24 -2.24; C -2.24 -2.24 0.00; C 2.24 2.24 0.00; C 0.00 2.24 2.24; C 2.24 0.00 2.24; C -2.24 2.24 0.00; C 0.00 2.24 -2.24; C 2.24 0.00 -2.24; C -2.24 0.00 2.24; C 2.24 -2.24 0.00; C 0.00 -2.24 2.24"}}, "added, as an interstitial": {"solution energy, eV": {"r²SCAN": 7.43, "PBEsol": 7.27, "RPBE": 7.25, "optB86b-vdW": 7.36}, "agreement": "r²SCAN, PBEsol, RPBE and optB86b-vdW put it from 7.25 to 7.43 eV, a spread of 2% of r²SCAN's value.", "in r²SCAN": {"form": "The guest lies off the sites, 1.93 Å from the nearest.", "guest's nearest atoms' distances, Å": {"C": [1.85, 1.85, 1.85, 1.85], "Ta": [2.35, 2.35, 2.35, 2.35]}, "guest's Bader charge, e": 2.58, "guest's Bader volume, Å³": 3.7, "guest's moment, μB": 0.0, "relaxation volume, Å³": 17.2, "atoms around the guest (x y z from it, Å)": "C -1.07 -1.07 -1.07; C 1.07 1.07 -1.07; C -1.07 1.07 1.07; C 1.07 -1.07 1.07; Ta 1.35 1.35 1.35; Ta -1.36 1.35 -1.36; Ta -1.36 -1.36 1.35; Ta 1.35 -1.36 -1.36", "strain energy of the fixed cell, eV": 0.22}}}, "compared": {"Ta-rich (where C vacancies cost nothing)": {"lowest of these sites": {"r²SCAN": "Ta site", "PBEsol": "Ta site", "RPBE": "Ta site", "optB86b-vdW": "Ta site"}, "each route's highest saddle over the guest on its lowest site, eV": {"as an interstitial": {"r²SCAN": 7.74, "PBEsol": 7.99, "RPBE": 7.68, "optB86b-vdW": 7.69}, "by Ta vacancies": {"r²SCAN": 6.77, "PBEsol": 7.86, "RPBE": 6.58, "optB86b-vdW": 7.45}, "by C vacancies": {"r²SCAN": 3.94, "PBEsol": 4.16, "RPBE": 3.99, "optB86b-vdW": 3.88}}, "lowest of these routes": {"r²SCAN": "by C vacancies", "PBEsol": "by C vacancies", "RPBE": "by C vacancies", "optB86b-vdW": "by C vacancies"}}, "C-rich": {"lowest of these sites": {"r²SCAN": "Ta site", "PBEsol": "Ta site", "RPBE": "Ta site", "optB86b-vdW": "Ta site"}, "each route's highest saddle over the guest on its lowest site, eV": {"as an interstitial": {"r²SCAN": 8.37, "PBEsol": 8.42, "RPBE": 8.1, "optB86b-vdW": 8.28}, "by Ta vacancies": {"r²SCAN": 6.14, "PBEsol": 7.43, "RPBE": 6.16, "optB86b-vdW": 6.85}, "by C vacancies": {"r²SCAN": 5.83, "PBEsol": 5.45, "RPBE": 5.24, "optB86b-vdW": 5.66}}, "lowest of these routes": {"r²SCAN": "by C vacancies", "PBEsol": "by C vacancies", "RPBE": "by C vacancies", "optB86b-vdW": "by C vacancies"}}}, "notes_on_the_results": {"doubts": ["The route by Ta vacancies has doubts, which its own record lists."]}, "run_times": ["r²SCAN relaxation of the perfect supercell, in our DFT code (128 atoms): 65 s on 16 vCPUs (AMD EPYC).", "r²SCAN single points at the full cutoff, on the fine mesh with a search for lower electronic states, and on the coarse mesh, in our DFT code, 5 runs (128 to 129 atoms): 524 to 744 s each on 16 vCPUs (AMD EPYC).", "single points in PBEsol, RPBE, optB86b-vdW, in our DFT code, 4 runs (128 to 129 atoms): 100 to 336 s each on 8 vCPUs (AMD EPYC).", "relaxations of a reference crystal or molecule in each functional, in our DFT code, 8 runs (1 to 8 atoms): 4 to 12 s each on 8 vCPUs (AMD EPYC).", "a search for single sites' forms with the learned potential PET-OMat-S 1.0, which only proposes structures, 2 runs (128 atoms): 56 to 72 s each on 4 vCPUs (AMD EPYC).", "r²SCAN relaxations of one site, in our DFT code, 2 runs (128 atoms): 83 to 100 s each on 8 vCPUs (AMD EPYC).", "a search for forms and paths with the learned potential PET-OMat-S 1.0, which only proposes structures (129 atoms): 576 s on 8 vCPUs (Intel Xeon).", "a stretch of the search for the lowest path, which is many r²SCAN relaxations and elastic bands, in our DFT code (129 atoms): 2,562 s on 16 vCPUs (AMD EPYC).", "single points in HSE06, in our DFT code (129 atoms): 39 s on one H200."]}